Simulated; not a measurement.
{"formula": "Pd8InSe2", "space_group": "Cm", "property": "orbital make-up of the electronic states", "method": {"name": "r²SCAN, with Löwdin's projections of the states", "program": "our DFT code", "known_error": "In our tests on 61 crystals, our DFT code and VASP agreed within 0.05 eV on a centre and 1 point on a share nine times in ten, but another choice of orbitals often changes a share by 10 to 60% of itself, and typically moves a centre by 0.1 eV, or by 0.3 for an early metal's d and 0.7 for a metal's p."}, "notes": ["Our DFT code projects the states on free atoms' orbitals, made orthogonal by Löwdin's method, and our own script averages over energy, so counts and shares are approximate.", "A shell's centre is the mean energy of the middle 80% of its filled states, over all its element's atoms, and its marks are the means around their 10% and 90% points. Its count includes its share of the bonds, so a formally empty shell has one too.", "Energies are from the Fermi level, and states are counted down to −12 eV, or −17 for In 5s, In 5p and Se 4p. A shell may have gaps between its marks, so its centre is a mean and needn't be a level. Weight in a distant band can pull a mark far out, and the centre too.", "Densities of states are of both spins, and are converged to about 5%, except beside narrow peaks and in dips. Those at the Fermi level are averaged over about 0.1 eV, so beside a steep edge they take in its tail.", "The rest of the states lies in shells that aren't named, such as most elements' outer s, or in no orbital, as between the atoms. Most metals' empty p shells aren't projected on, so their neighbours' counts and shares take in part of that weight.", "These states are calculated without spin–orbit coupling, which would split In 5p and Se 4p."], "structure": {"cell": {"a": 7.08, "b": 12.669, "c": 4.787, "beta": 123.73}, "sites": [["Pd", "2a", 0, 0, 0], ["Pd", "2a", 0.2336, 0, 0.706], ["Pd", "4b", 0.1104, 0.3841, 0.7619], ["Pd", "4b", 0.3932, 0.1968, 0.0661], ["Pd", "4b", 0.4152, 0.3286, 0.5665], ["In", "2a", 0.6448, 0, 0.2921], ["Se", "4b", 0.1872, 0.1607, 0.3625]], "relaxed_in": "r²SCAN", "starting_structure": "a calculated one from the Alexandria database"}, "values": {"filled_shells": {"Pd 4d": {"electrons_per_atom": 9.3, "centre_eV": -2.72, "lower_mark_eV": -4.8, "upper_mark_eV": -1.0}, "In 5s": {"electrons_per_atom": 1.1, "centre_eV": -6.27, "lower_mark_eV": -7.6, "upper_mark_eV": -1.7}, "In 5p": {"electrons_per_atom": 2.0, "centre_eV": -3.38, "lower_mark_eV": -5.6, "upper_mark_eV": -0.8}, "Se 4p": {"electrons_per_atom": 4.1, "centre_eV": -5.58, "lower_mark_eV": -7.0, "upper_mark_eV": -1.2}}, "states_at_the_fermi_level_per_eV_per_atom": 0.44, "mean_states_per_eV_per_atom_in_ranges_from_the_fermi_level": {"−1.5 to 0 eV": 1.07, "−0.3 to 0 eV": 0.45, "0 to 0.3 eV": 0.44, "0 to 1.5 eV": 0.35}, "shares_at_the_fermi_level_percent": {"Pd 4d": 60, "Se 4p": 21, "In 5p": 5, "In 5s": 2, "the rest": 13}, "states_at_the_fermi_level_per_eV_per_atom_of_its_element": {"Pd 4d": 0.36, "In 5s": 0.084, "In 5p": 0.25, "Se 4p": 0.5}}, "ground_state": {"method": "r²SCAN", "program": "our DFT code", "energy_above_hull_meV_per_atom": 59, "magnetic_order": "none"}, "notes_on_the_results": {"notes": ["Within 1.5 eV of the Fermi level the density of states, per eV and atom and averaged over about 0.1 eV, is highest (1.87) at −1.15 eV. Within 1.5 eV of the Fermi level it is lowest (0.15) at +1.20 eV."]}, "run_times": {"this_property": ["Our DFT code, r²SCAN single point with density of states (11 atoms, 8×8×8 k-mesh, 15×15×15 k-mesh for the density of states): 2.0 min on 16 vCPUs (AMD EPYC)."]}}